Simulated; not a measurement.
{"formula": "CaCuN", "space_group": "P4_2/mmc", "property": "point defect", "of": {"defect": "Mg on Cu's site"}, "method": {"name": "HSE06 supercell at one k-point, with the atoms held where r²SCAN left them after a search in PBEsol, and corrected for its size", "program": "VASP 6.6.1, with our DFT code for the band gap and the permittivities, and pydefect 0.10.1 for the correction"}, "notes": ["Charges from +1 to −1 were calculated, in a supercell of 48 atoms whose images lie 10.0 Å apart. There, at one mean-value k-point, away from Γ, VASP relaxed nine defect structures with PBEsol, and then, with r²SCAN, the best at each charge that the defect held. A relaxation stops, often at its first step in the second functional, once it is predicted to gain under 4 meV more in the first or 8 meV in the second, and that gain is counted. One that runs out of steps may have up to 50 meV left. The size correction (after Kumagai and Oba) uses a static permittivity of 12.2 to 17.6 by axis, from our DFT code's perturbation theory with r²SCAN. That functional gives this crystal a direct gap of only 0.51 eV, so the permittivity is a rough one, from a coarse k-mesh that avoids the points of high symmetry.", "Only the nearest neighbours are listed, so longer bonds may be left out.", "A shallow level's depth isn't the hybrid's own, since the model takes its mass and permittivity from the study in r²SCAN."], "caution": "Some of these results are doubtful; see the notes after them.", "values": {"host_band_gap_eV": 1.38, "stable_charges": [1, 0], "further_charges_may_be_stable": true, "transition_levels": [{"charges": "+1/0", "above_valence_band_eV": 1.37, "below_conduction_band_eV": 0.01, "kind": "shallow donor"}]}, "structure": {"cell": {"a": 3.667, "c": 6.755}, "sites": [["Ca", "2e", 0, 0, 0.25], ["Cu", "2b", 0.5, 0.5, 0], ["N", "2c", 0, 0.5, 0]], "relaxed_in": "r²SCAN", "starting_structure": "a calculated one from the Alexandria database"}, "ground_state": {"method": "r²SCAN", "program": "our DFT code", "energy_above_hull_meV_per_atom": 0, "magnetic_order": "none"}, "notes_on_the_results": {"notes": ["VASP then ran HSE06 on two of the defect's structures and on the perfect cell, with the atoms held. Those are the states that were stable in r²SCAN or might become so, and the hybrid hasn't tested any other charge. The valence-band top is the perfect cell's highest level, moved by r²SCAN's step from its k-point to the true top, and the gap of 1.4 eV is HSE06's by our DFT code.", "As the Fermi level rises through the gap, the defect's charge goes from +1 to 0. (+1/0) is shallow: no deeper state of its electron was found, and a hydrogen-like model with a calculated band mass of 0.25 free-electron masses binds it by roughly 0.014 eV. No negative state was found to be stable in the gap.", "Counting from the valence-band top, the study from r²SCAN's energies, in the same gap, has (+1/0) shallow, about 0.014 eV from the conduction-band bottom by a hydrogen-like model.", "At a charge of +1, it has 2 N at 1.90 Å, where Cu had 2 N at 1.83 Å.", "At a charge of −1 the extra electrons spread widely from each of the search's usual starting structures that settled in PBEsol, whose conduction band lies too low. So three distorted starting structures were relaxed again at a k-point where that band lies 0.10 eV higher. None gave a settled structure with those electrons localised in the gap. A DX centre isn't ruled out.", "The remaining notes are on the crystal's structure and ground state.", "In r²SCAN, a gap as narrow as this crystal's is often half the real one, or less."], "on_the_method": {"known_error": "Twenty donors' levels were 0.13 eV from measured ones on average, but the eight deeper than 0.1 eV were 0.3 off and the worst 1.2."}}, "run_times": {"this_property": ["Our DFT code, r²SCAN single point (6 atoms, 100 k-points): 5 s on 4 vCPUs (Intel Xeon).", "Our DFT code, HSE06 single point with band energies (6 atoms, 216 k-points, bands at 2 k-points): 54 s on 16 vCPUs (Intel Xeon).", "Our DFT code, r²SCAN single point with band energies (6 atoms, 216 k-points, bands at 4 k-points): 5 s on 4 vCPUs (Intel Xeon).", "Our DFT code, r²SCAN DFPT permittivity and Born charges with their ground state (6 atoms, 108 k-points): 2.1 min on 4 vCPUs (Intel Xeon).", "Our DFT code, r²SCAN DFPT Γ-point phonons with their ground state (6 atoms, 108 k-points): 4.4 min on 4 vCPUs (Intel Xeon).", "pydefect, finite-size charge corrections, 10 runs: 2 to 3 s each on 4 vCPUs (AMD EPYC), summing to 27 s.", "Its runs, timed or not, include those on the perfect crystal, and the semilocal search for the defect's structures."]}}